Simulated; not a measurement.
{"material": "amorphous Hf₆₂Al₃₈ oxide", "family": "optical oxide films and glasses", "design": {"base": "Hf", "second": "Al", "second_percent": 38, "third": null, "third_percent": 0, "fourth": null, "fourth_percent": 0}, "nominal_atomic_percent": {"Al": 13.52, "Hf": 22.06, "O": 64.41}, "method": "One cell of this glass, which learned potentials quenched from the melt and DFT then relaxed. One cell's values scatter about the glass's. Springs kept the hot anions from pairing. So fast a quench leaves more disorder than a real glass has, and the composition may really crystallise or unmix. VASP then calculated the cells in r²SCAN+rVV10 at one k-point, without spin. A cell counts as relaxed if no force is over 0.15 eV/Å. A learned potential proposes how the ions follow a strain or a field, and directions in which it slides are pinned. That can leave one cell's modulus a fifth too high. The moduli are Voigt's averages, an upper bound. Neighbours are counted within 1.32 times the cation's usual distance to its three nearest anions, and their means are over the cations. The mean bond length averages each kind of bond's median. The formation energy is from the elements' crystals and molecules, whose runs had their own cutoff and k-meshes, with no correction. The electrons' responses are plain r²SCAN's. The spectrum is of independent electrons on a finer mesh, with the empty bands raised by HSE06's shift. Tauc's line is fitted where α is 30,000 to 200,000 per cm, and no gap is given where it ends well below the cells' lowest transitions. The index is at 633 nm, from ε∞ in a finite field, with that spectrum's dispersion.", "check_against_measurements": {"summary": "Against measurements on dense films and bulk glasses of oxides and oxynitrides, this method's mean error, and its root-mean-square error in a change, were: density 1% low and 5% (45 cases); Young's modulus 18% low and 21% (29 cases); index 1% high and 3% (34 cases); dielectric constant κ 3% low and 37% (76 cases); Tauc gap 13% low and 23% (31 cases, and 1 with no value). Over amorphous materials of all sorts, they were 1% high and 2% for 50 bond lengths, and 1% high and 13% for 53 coordination numbers. No formation energy or thermal conductivity was compared.", "properties": {"density": {"bar": "met", "least_change_taken_as_resolved": "12%"}, "Young's modulus": {"bar": "missed, with an error in a change of 21% (23% among films), against a bar of 11% and 64% for predicting no change", "least_change_taken_as_resolved": "26%"}, "refractive index": {"bar": "missed, with an error in a change of 4.1% among films, against a bar of 3.5% and 19% for predicting no change", "least_change_taken_as_resolved": "7%"}, "dielectric constant κ": {"bar": "missed, with an error in a change of 37% (45% among films), against a bar of 15% and 90% for predicting no change", "least_change_taken_as_resolved": "57%"}, "Tauc gap": {"bar": "missed, with an error in a change of 23%, against a bar of 9% and 39% for predicting no change", "least_change_taken_as_resolved": "26%"}, "mean bond length": {"bar": "missed, with an error in a change of 2.7% among films, against a bar of 2% and 22% for predicting no change", "least_change_taken_as_resolved": "4%"}, "mean coordination number": {"bar": "missed, with an error in a change of 13% (15% among films), against a bar of 10% and 69% for predicting no change", "least_change_taken_as_resolved": "17%"}}}, "atoms_in_the_cell": {"Al": 14, "Hf": 23, "O": 67}, "density_g_per_cm3": 7.73, "youngs_modulus_gpa": 157.875, "mean_coordination": 5.649, "mean_bond_length_angstrom": 2.017, "formation_energy_ev_per_atom": -3.574, "bulk_modulus_gpa": 156.527, "shear_modulus_gpa": 59.267, "failures": [], "structure_from_the_learned_potential": {"cubic_cell_side_angstrom": 10.617, "positions_angstrom": {"Al": [[1.342, 3.405, 3.867], [4.04, 5.29, 1.209], [10.02, 2.94, 6.042], [0.555, 5.17, 1.521], [10.194, 8.35, 2.784], [4.863, 7.04, 9.244], [6.865, 2.383, 5.468], [9.895, 5.027, 7.651], [7.121, 4.127, 2.764], [9.58, 5.725, 4.45], [7.054, 5.133, 5.676], [2.282, 7.647, 1.405], [3.942, 4.423, 5.307], [1.764, 6.405, 4.18]], "Hf": [[0.268, 8.041, 6.755], [9.95, 2.131, 1.576], [6.273, 10.432, 7.629], [2.229, 10.585, 7.956], [6.757, 0.591, 2.747], [1.995, 3.222, 7.616], [4.477, 10.036, 0.346], [9.871, 1.191, 8.539], [3.931, 0.892, 5.238], [2.265, 2.468, 0.073], [9.811, 0.408, 4.737], [5.206, 4.034, 8.558], [3.97, 8.173, 6.608], [8.373, 4.664, 10.465], [9.881, 8.79, 9.964], [4.981, 6.952, 3.786], [7.111, 7.9, 1.057], [7.694, 8.417, 4.91], [4.506, 2.582, 2.577], [1.919, 6.163, 9.441], [2.034, 0.23, 2.599], [7.352, 1.462, 10.326], [7.504, 7.349, 8.042]], "O": [[3.77, 2.736, 9.075], [4.196, 10.159, 6.885], [5.166, 8.03, 0.063], [8.353, 0.953, 1.588], [6.543, 3.719, 6.616], [5.979, 5.948, 8.325], [9.242, 2.554, 10.167], [3.593, 4.394, 7.027], [4.821, 0.628, 3.379], [3.489, 1.106, 1.122], [3.871, 6.852, 2.13], [0.319, 9.904, 8.414], [7.849, 5.027, 4.075], [8.481, 3.724, 1.724], [9.775, 9.15, 5.557], [5.531, 8.354, 5.206], [1.348, 1.623, 8.941], [2.12, 5.851, 0.929], [6.714, 3.369, 9.71], [3.205, 7.245, 4.896], [0.438, 6.641, 5.302], [2.048, 8.861, 6.81], [9.222, 8.393, 1.311], [2.663, 4.829, 4.092], [5.404, 4.649, 2.434], [1.209, 7.9, 10.448], [1.738, 4.18, 9.433], [9.098, 10.614, 10.001], [5.57, 8.349, 8.056], [1.126, 7.407, 2.755], [9.139, 7.363, 3.797], [3.509, 3.631, 1.18], [7.816, 8.264, 9.82], [2.932, 9.28, 1.63], [7.81, 1.166, 8.168], [9.371, 4.694, 5.964], [5.978, 0.967, 5.972], [3.234, 9.966, 9.451], [2.505, 10.371, 4.483], [10.571, 2.07, 3.58], [4.439, 2.859, 4.767], [5.855, 0.247, 9.591], [6.262, 9.772, 1.472], [7.583, 9.164, 6.868], [6.678, 2.584, 3.647], [0.235, 4.964, 3.323], [8.602, 2.089, 5.366], [9.544, 7.801, 8.19], [0.903, 1.008, 0.975], [2.533, 2.163, 3.293], [0.885, 3.472, 1.319], [10.082, 5.631, 0.261], [3.332, 7.096, 8.29], [7.968, 10.292, 4.112], [0.128, 10.005, 3.124], [2.756, 1.579, 6.757], [7.724, 6.705, 6.091], [7.157, 5.939, 0.739], [0.707, 6.051, 7.836], [5.998, 1.888, 1.268], [10.527, 1.108, 6.499], [8.503, 5.462, 8.576], [5.348, 5.511, 5.13], [6.7, 7.683, 3.108], [1.096, 3.421, 5.646], [4.242, 5.492, 10.044], [10.318, 3.295, 7.806]]}}, "structure_relaxed_by_dft": {"cubic_cell_side_angstrom": 10.607, "positions_angstrom": {"Al": [[1.344, 3.402, 3.862], [4.043, 5.285, 1.21], [10.006, 2.932, 6.025], [0.55, 5.152, 1.501], [10.189, 8.341, 2.778], [4.851, 7.035, 9.234], [6.856, 2.379, 5.465], [9.872, 5.019, 7.636], [7.121, 4.129, 2.75], [9.571, 5.72, 4.435], [7.071, 5.13, 5.671], [2.282, 7.638, 1.407], [3.957, 4.421, 5.303], [1.763, 6.395, 4.178]], "Hf": [[0.267, 8.024, 6.749], [9.948, 2.111, 1.571], [6.257, 10.421, 7.627], [2.225, 10.581, 7.947], [6.751, 0.592, 2.76], [1.986, 3.224, 7.595], [4.479, 10.026, 0.358], [9.856, 1.196, 8.534], [3.93, 0.893, 5.235], [2.273, 2.454, 0.062], [9.806, 0.398, 4.738], [5.19, 4.041, 8.558], [3.957, 8.162, 6.61], [8.36, 4.643, 10.438], [9.861, 8.792, 9.952], [4.969, 6.955, 3.788], [7.104, 7.895, 1.055], [7.678, 8.411, 4.905], [4.503, 2.588, 2.568], [1.893, 6.149, 9.442], [2.045, 0.224, 2.602], [7.339, 1.452, 10.321], [7.493, 7.349, 8.037]], "O": [[3.775, 2.717, 9.07], [4.186, 10.152, 6.883], [5.156, 8.017, 0.066], [8.339, 0.96, 1.597], [6.545, 3.718, 6.606], [5.975, 5.949, 8.321], [9.235, 2.555, 10.156], [3.597, 4.387, 7.02], [4.806, 0.621, 3.368], [3.493, 1.108, 1.132], [3.867, 6.848, 2.127], [0.309, 9.905, 8.418], [7.849, 5.032, 4.057], [8.481, 3.716, 1.713], [9.768, 9.139, 5.556], [5.52, 8.355, 5.207], [1.345, 1.629, 8.926], [2.114, 5.841, 0.931], [6.709, 3.368, 9.7], [3.197, 7.231, 4.902], [0.433, 6.624, 5.299], [2.041, 8.845, 6.823], [9.209, 8.383, 1.309], [2.669, 4.822, 4.094], [5.402, 4.645, 2.426], [1.203, 7.901, 10.444], [1.751, 4.169, 9.42], [9.075, 0.009, 10.007], [5.554, 8.341, 8.051], [1.133, 7.411, 2.765], [9.134, 7.36, 3.791], [3.491, 3.635, 1.189], [7.8, 8.276, 9.808], [2.937, 9.267, 1.633], [7.798, 1.162, 8.158], [9.35, 4.686, 5.95], [5.97, 0.963, 5.962], [3.234, 9.975, 9.449], [2.494, 10.349, 4.492], [10.563, 2.074, 3.583], [4.449, 2.855, 4.765], [5.846, 0.242, 9.586], [6.273, 9.773, 1.463], [7.572, 9.159, 6.865], [6.676, 2.585, 3.638], [0.242, 4.958, 3.307], [8.588, 2.075, 5.365], [9.535, 7.792, 8.183], [0.913, 0.993, 0.966], [2.53, 2.159, 3.295], [0.878, 3.459, 1.299], [10.092, 5.612, 0.215], [3.317, 7.081, 8.292], [7.959, 10.286, 4.115], [0.125, 10.002, 3.108], [2.75, 1.58, 6.746], [7.732, 6.706, 6.086], [7.162, 5.927, 0.745], [0.698, 6.035, 7.823], [5.99, 1.886, 1.266], [10.526, 1.111, 6.494], [8.482, 5.456, 8.559], [5.359, 5.512, 5.128], [6.692, 7.688, 3.107], [1.093, 3.424, 5.642], [4.25, 5.477, 10.035], [10.297, 3.29, 7.796]]}}, "run_times": ["melt and quench on the learned potential PET-MAD-S 1.6 (with VASP's single points, to correct its pressure), 4 runs (101 to 104 atoms): 3,769 to 8,519 s each on 4 vCPUs (AMD EPYC, Intel Xeon).", "r²SCAN+rVV10 relaxation in VASP, 6 runs (101 to 104 atoms): 342 to 562 s each on 16 vCPUs (AMD EPYC, Intel Xeon).", "r²SCAN response to a field in VASP, 4 runs (101 to 104 atoms): 656 to 1,629 s each on 16 vCPUs (AMD EPYC, Intel Xeon).", "r²SCAN+rVV10 force constants in VASP, 4 runs (101 to 104 atoms): 468 to 982 s each on 16 vCPUs (AMD EPYC, Intel Xeon).", "r²SCAN+rVV10 elastic constants in VASP, 6 runs (101 to 104 atoms): 790 to 1,553 s each on 16 vCPUs (AMD EPYC, Intel Xeon).", "HSE06 levels in VASP, 4 runs (101 to 104 atoms): 134 to 232 s each on 16 vCPUs (AMD EPYC, Intel Xeon).", "r²SCAN optical spectrum in VASP, 4 runs (101 to 104 atoms): 490 to 878 s each on 16 vCPUs (AMD EPYC, Intel Xeon).", "melt and quench on the learned potential PET-MAD-S 1.6, 2 runs (104 atoms): 3,423 to 3,674 s each on 4 vCPUs (Intel Xeon)."]}